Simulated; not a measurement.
{"formula": "Sc2Se2S", "space_group": "C2/m", "property": "point defect", "of": {"defect": "Se on S's site"}, "method": {"name": "HSE06 supercell at one k-point, with the atoms held where r²SCAN left them after a search in PBEsol, and corrected for its size", "program": "VASP 6.6.1, with our DFT code for the band gap and the permittivities, and pydefect 0.10.1 for the correction"}, "notes": ["Charges from +2 to −2 were calculated, in a supercell of 50 atoms whose images lie 10.5 Å apart. There, at one mean-value k-point, away from Γ, VASP relaxed 15 defect structures with PBEsol, and then, with r²SCAN, the best at each charge that the defect held. A relaxation stops, often at its first step in the second functional, once it is predicted to gain under 4 meV more in the first or 8 meV in the second, and that gain is counted. One that runs out of steps may have up to 50 meV left. The size correction (after Kumagai and Oba) uses a static permittivity of 21 to 25 by axis.", "VASP then ran HSE06 on one of the defect's structures and on the perfect cell, with the atoms held. Those are the states that were stable in r²SCAN or might become so, and the hybrid hasn't tested any other charge. The valence-band top is the perfect cell's highest level, moved by r²SCAN's step from its k-point to the true top, and the gap of 1.5 eV is HSE06's by our DFT code.", "An electron that might trap itself beside it wasn't sought. Only the nearest neighbours are listed, so longer bonds may be left out."], "values": {"host_band_gap_eV": 1.53, "stable_charges": [0], "transition_levels": []}, "structure": {"cell": {"a": 6.524, "b": 11.458, "c": 6.487, "beta": 107.19}, "sites": [["Sc", "2a", 0, 0, 0], ["Sc", "2d", 0, 0.5, 0.5], ["Sc", "4g", 0, 0.3376, 0], ["Se", "8j", 0.2422, 0.164, 0.252], ["S", "4i", 0.2746, 0, 0.7685]], "relaxed_in": "r²SCAN", "starting_structure": "a calculated one, made by putting other elements into a structure from the Materials Project or the Crystallography Open Database and relaxing it with the learned potential PET-OMat"}, "ground_state": {"method": "r²SCAN", "program": "our DFT code", "energy_above_hull_meV_per_atom": 8, "magnetic_order": "none"}, "notes_on_the_results": {"notes": ["The defect is neutral at every Fermi level, with no level found in the gap. No positive state was found to be stable in the gap. No negative state was found to be stable in the gap.", "Counting from the valence-band top, the study from r²SCAN's energies, in the same gap, has no level in the gap.", "At a charge of 0, it has 4 Sc at 2.65 to 2.71 Å, where S had 4 Sc at 2.56 to 2.66 Å.", "The remaining notes are on the crystal's structure and ground state.", "At its size, the gap in r²SCAN is typically 20 to 40% too narrow, by our tests, and can be under half the real one."], "on_the_method": {"known_error": "This sort of defect wasn't checked systematically, but donors' levels deeper than 0.1 eV were 0.3 eV from measured ones on average, and anion vacancies' 0.5 eV."}}, "run_times": {"this_property": ["Our DFT code, r²SCAN single point (10 atoms, 36 k-points): 5 s on 4 vCPUs (AMD EPYC 9R45).", "Our DFT code, HSE06 single point with band energies (10 atoms, 80 k-points, bands at 2 k-points): 2.6 min on 16 vCPUs (Intel Xeon).", "Our DFT code, r²SCAN single point with band energies (10 atoms, 100 k-points, bands at 4 k-points): 13 s on 4 vCPUs (Intel Xeon 6975P-C).", "Our DFT code, r²SCAN DFPT Γ-point phonons, permittivity and Born charges with their ground state (10 atoms, 80 k-points, further k-points of its own for the field's response): 3.5 min on 4 vCPUs (Intel Xeon Gold 6455B).", "pydefect, finite-size charge corrections, 12 runs: 2 to 4 s each on 4 vCPUs (AMD EPYC), summing to 38 s.", "Its runs, timed or not, include those on the perfect crystal, and the semilocal search for the defect's structures."]}}